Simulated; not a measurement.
{"formula": "Rb2LaSmO4", "space_group": "P2/m", "property": "band gap", "method": {"name": "HSE06, without phonons or spin–orbit coupling", "program": "our DFT code", "known_error": "In our tests on crystals other than halides to which it gave 4 to 6 eV, HSE06 missed 14 measured band gaps by 0.4 eV on average, nearly always too narrow, and 28 edges of absorption by as much, either way."}, "notes": ["Real 4f levels can lie within the gap, and absorb light below it.", "Coordinates of k are in the reciprocal axes of the conventional cell.", "The remaining notes are on the crystal's structure and ground state.", "Sm is calculated as trivalent, with its 4f electrons held in the core, so their moment and levels are left out. Its PAW file is pslibrary's, regenerated with an added f projector that was set by agreement with VASP.", "Sm's empty 4f level may really lie below the conduction band, and narrow the gap."], "values": {"band_gap_eV": 4.68, "gap_type": "direct", "valence_top_at": "zone-boundary point k = (0.5, 0.5, −0.5)", "conduction_bottom_at": "zone-boundary point k = (0.5, 0.5, −0.5)", "least_direct_gap_eV": 4.68}, "structure": {"cell": {"a": 6.342, "b": 3.657, "c": 6.874, "beta": 107.92}, "sites": [["Rb", "1a", 0, 0, 0], ["Rb", "1e", 0.5, 0.5, 0], ["La", "1f", 0, 0.5, 0.5], ["Sm", "1g", 0.5, 0, 0.5], ["O", "2m", 0.2352, 0, 0.6815], ["O", "2n", 0.2801, 0.5, 0.3191]], "relaxed_in": "r²SCAN", "starting_structure": "a calculated one from the Alexandria database"}, "ground_state": {"method": "r²SCAN", "program": "our DFT code", "energy_above_hull_meV_per_atom": 5, "band_gap_eV": 3.7, "magnetic_order_without_4f_moments": "none"}, "run_times": {"this_property": ["Our DFT code, HSE06 single point with band energies (8 atoms, 45 k-points, bands at 8 k-points): 60 s on 16 vCPUs (Intel Xeon)."]}}